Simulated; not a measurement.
{"title": "The residual resistivity of CoSi2 (fluorite) with Pd on sites of Co, 2.9 for each 100 of all its sites, which is 9% of its Co sites", "composition, at.%": {"Co": 30.4, "Si": 66.7, "Pd": 2.9}, "the perfect crystal": "CoSi2 (fluorite), Fm-3m (225)", "series": ["The residual resistivity of CoSi2 (fluorite) with Pd on sites of Co", "The residual resistivity of CoSi2 (fluorite) with defects, about 3 for each 100 of all the crystal's sites", "The residual resistivity of silicides with Pd on sites of the other element, about 3 for each 100 of all the crystal's sites"], "method": "The Kubo–Greenwood formula, summed by our own script on the levels and velocities of plane-wave PAW DFT in VASP 6.6.1, in r²SCAN, PBEsol and LDA, all on structures that PBEsol relaxed at 400 eV on 2×2×2 k-points. Each method has one self-consistent run on each cell, on 8 other inequivalent k-points, at 400 eV, with a Gaussian smearing of 0.1 eV and the PBE PAW datasets Si, Co and Pd. These cells have no spin, since PBEsol, begun with parallel moments, had kept none over 0.15 μB by the end of its relaxation, though its iterations can lose weak ones. A periodic cell conducts perfectly by itself, so each one's conductivity, as a mean over directions, was summed with an added scattering rate η of 0.1 to 0.5 eV (a Lorentzian's half width), and fitted to 1/(ρ + aη) + cη. The result is the cells' mean ρ, and the extrapolation is our own. The atoms are at rest, so it leaves out phonons, as well as grain boundaries, surfaces, spin–orbit coupling and localisation beyond the cell.", "structures found by": "Three supercells of different shapes each had 69 Co and 138 Si sites. In each, 6 random Co atoms were replaced by Pd. Each cell was shaken and relaxed on the learned potential PET-MAD, and PBEsol then relaxed its atoms and its cell. The disorder is frozen in, and wasn't annealed. We didn't calculate whether the crystal would hold so much, or would hold it in this form, so a real film may instead have other defects, clusters or a second phase.", "our tests": "We compared about 680 of our results with about 3 defects for each 100 sites, in PBEsol, with the dilute limit by another method and program, which they needn't match exactly. In hosts with ample carriers, about 530 defects with no spin gave a median of 0.99 times that limit, with four fifths between 0.78 and 1.22 times, and all between 0.3 and 2.5. Another 70 weak scatterers, whose limit is under 5 µΩ·cm, gave 0.8 to 2.3 times, and 34 that were run with spin 0.2 to 1.9. In semimetals and other hosts with few carriers, 46 gave 0.1 to 3.3 times. That leaves out the cases that we call unresolved and ten whose guests lay in another place, and no larger amount was compared. The functionals share these errors, so their spread is no bound on them.", "lab check": "This method narrowly passed its lab check on crystals. r²SCAN (or PBEsol, for three with moments) was off by a factor of 1.32 on average, where our limit for passing is 1.35, against the measured residual resistivities of 21 crystals with 2 to 26% of vacancies or solutes. It gave 0.6 to 1.3 times the measured value, but 3.5 times for one nitride whose perfect crystal is unstable. It put in the right order all ten pairs that differ only in amount, and whose measured values differ by over 20%. None had interstitials or exchanged atoms, and none was of NiAl, TiN, Ru, Mo, Rh or Ir.", "doubts": ["Some of these results are doubtful; see the notes after them."], "results": {"r²SCAN": {"the residual resistivity, in µΩ·cm": 7.6, "the same from each cell alone, µΩ·cm": [7.7, 6.9, 8.1], "the same from η of 0.2 to 0.6 eV, µΩ·cm": 9.6, "the same for the perfect crystal, which should give zero, µΩ·cm": 0.3, "states at the Fermi level, per eV and atom": 0.28, "the perfect crystal's states there": 0.31}, "PBEsol": {"the residual resistivity, in µΩ·cm": 6.6, "the same from each cell alone, µΩ·cm": [7.1, 6.1, 6.7], "the same from η of 0.2 to 0.6 eV, µΩ·cm": 8.6, "the same for the perfect crystal, which should give zero, µΩ·cm": 0.4, "states at the Fermi level, per eV and atom": 0.3, "the perfect crystal's states there": 0.34}, "LDA": {"the residual resistivity, in µΩ·cm": 6.3, "the same from each cell alone, µΩ·cm": [6.8, 5.9, 6.3], "the same from η of 0.2 to 0.6 eV, µΩ·cm": 8.2, "the same for the perfect crystal, which should give zero, µΩ·cm": 0.4, "states at the Fermi level, per eV and atom": 0.3, "the perfect crystal's states there": 0.34}}, "the methods' range, as % of their mean": 19, "the resistivity over the number of defects for each 100 of all the sites, µΩ·cm": {"r²SCAN": 2.6, "PBEsol": 2.3, "LDA": 2.2}, "each element's rough share of the states at the Fermi level within the atoms' spheres, in r²SCAN, %": {"Co": 73, "Si": 23, "Pd": 4}, "the relaxed cells, in PBEsol": {"density, g/cm³": 5.18, "the perfect crystal's density, g/cm³": 5.09, "swelling over the perfect crystal with as many sites, % by volume (unsure by 0.5 points or more)": 1.8, "the largest principal strain of any cell against the perfect crystal, at equal volumes, % (unsure by up to 2 points)": 0.5, "rms move of the atoms from their sites, Å": 0.07, "shortest and typical distance from an atom of the first element to the nearest of the second, Å": {"Pd–Pd": [3.77, 3.83], "Pd–Co": [3.74, 3.77], "Pd–Si": [2.42, 2.42], "Co–Co": [3.72, 3.75], "Co–Si": [2.25, 2.28], "Si–Si": [2.5, 2.6]}}, "the first cell": {"vectors, Å": [[5.343, -8.034, 8.076], [-10.656, -8.011, -2.69], [7.964, -7.996, -10.696]], "atoms, Å": [["Si", 1.35, -14.6, -9.25], ["Si", 3.97, -11.99, -6.65], ["Si", 3.98, -11.98, -9.33], ["Si", 6.62, -9.34, -6.65], ["Si", 6.62, -9.34, -9.31], ["Si", -1.45, -14.59, -9.25], ["Si", 1.3, -17.36, -6.63], ["Si", 3.9, -14.6, -3.89], ["Si", 3.91, -14.61, -6.71], ["Si", 6.64, -12.0, -3.97], ["Si", 6.64, -12.01, -6.64], ["Si", -1.36, -17.35, -6.64], ["Si", -1.44, -17.44, -9.25], ["Si", 1.29, -14.67, -6.63], ["Si", 3.92, -17.43, -3.87], ["Si", 6.65, -14.69, -1.27], ["Si", 6.74, -14.62, -3.87], ["Si", 9.3, -12.01, -1.28], ["Si", 9.3, -12.03, -3.95], ["Si", 1.3, -17.35, -3.96], ["Si", 6.67, -17.37, -1.26], ["Si", 3.97, -6.66, -6.68], ["Si", 9.32, -14.71, -1.26], ["Si", 1.31, -20.02, -1.28], ["Si", 1.31, -20.04, -3.95], ["Si", 3.98, -17.35, -1.27], ["Si", -1.35, -12.0, -9.34], ["Si", 1.31, -9.33, -6.68], ["Si", -1.35, -14.7, -6.65], ["Si", 1.31, -12.0, -4.0], ["Si", 1.32, -12.01, -6.66], ["Si", 3.98, -9.34, -4.0], ["Si", 3.99, -9.35, -6.66], ["Si", -4.03, -14.67, -6.68], ["Si", -4.03, -14.69, -9.34], ["Si", -1.36, -11.99, -6.67], ["Si", 1.32, -14.7, -3.99], ["Si", 3.99, -12.01, -1.31], ["Si", 4.0, -12.01, -3.98], ["Si", 6.64, -9.34, -1.32], ["Si", 6.65, -9.36, -3.97], ["Si", -1.35, -14.68, -4.0], ["Si", 1.34, -17.38, -1.3], ["Si", 4.0, -14.69, 1.36], ["Si", 4.0, -14.7, -1.29], ["Si", 6.66, -12.02, 1.35], ["Si", 6.67, -12.03, -1.29], ["Si", -1.35, -17.36, -1.34], ["Si", -1.34, -17.37, -3.99], ["Si", 1.32, -14.68, -1.32], ["Si", 6.68, -14.71, 1.38], ["Si", -6.68, -12.02, -6.72], ["Si", 9.33, -12.05, 1.38], ["Si", -4.0, -9.33, -6.71], ["Si", -4.0, -12.03, -6.7], ["Si", -1.34, -9.35, -4.04], ["Si", -1.33, -9.35, -6.7], ["Si", 1.34, -6.66, -4.04], ["Si", -1.33, -12.03, -4.02], ["Si", 1.35, -9.35, -1.34], ["Si", 1.35, -9.37, -4.02], ["Si", 3.99, -6.67, -1.35], ["Si", 4.0, -6.69, -4.01], ["Si", -4.01, -12.02, -4.03], ["Si", -1.32, -14.71, -1.36], ["Si", 1.34, -12.02, 1.34], ["Si", 1.35, -12.04, -1.33], ["Si", 3.99, -9.35, 1.32], ["Si", 4.0, -9.36, -1.33], ["Si", -4.0, -14.69, -1.39], ["Si", -4.0, -14.7, -4.02], ["Si", -1.32, -12.02, -1.36], ["Si", 1.35, -14.71, 1.34], ["Si", 4.07, -11.95, 3.95], ["Si", 4.01, -12.03, 1.34], ["Si", 6.59, -9.43, 3.94], ["Si", 6.67, -9.37, 1.33], ["Si", -1.26, -14.62, 1.25], ["Si", 1.34, -4.02, -4.03], ["Si", -6.61, -9.43, -3.98], ["Si", -1.24, -17.46, 1.27], ["Si", -4.07, -6.74, -4.13], ["Si", -3.98, -9.36, -4.05], ["Si", -1.17, -6.68, -1.35], ["Si", -1.24, -6.75, -4.11], ["Si", 1.34, -4.02, -1.36], ["Si", -3.99, -12.04, -1.38], ["Si", -1.23, -9.43, 1.42], ["Si", -1.24, -9.44, -1.43], ["Si", 1.36, -6.69, 1.34], ["Si", 1.37, -6.68, -1.35], ["Si", -6.67, -12.05, -1.36], ["Si", -6.66, -12.04, -4.04], ["Si", -4.06, -9.43, -1.42], ["Si", -1.31, -12.03, 1.33], ["Si", 1.36, -9.35, 4.05], ["Si", 1.36, -9.35, 1.33], ["Si", 3.93, -6.76, 3.95], ["Si", 4.0, -6.69, 1.32], ["Si", -3.91, -11.97, 1.25], ["Si", -1.27, -14.63, 4.11], ["Si", -4.07, -3.92, -1.26], ["Si", 1.28, -11.95, 3.95], ["Si", 3.99, -9.36, 6.74], ["Si", 4.0, -9.36, 4.03], ["Si", -3.99, -14.71, 4.21], ["Si", -3.99, -14.7, 1.16], ["Si", -1.32, -12.03, 4.05], ["Si", 1.26, -1.41, -1.27], ["Si", -6.63, -6.6, -1.38], ["Si", -6.62, -9.43, -1.4], ["Si", 3.91, -14.6, -9.27], ["Si", -4.13, -6.68, -1.33], ["Si", 6.63, -11.99, -9.34], ["Si", -1.25, -3.93, -1.26], ["Si", -9.41, -9.44, -1.39], ["Si", -4.05, -9.42, 1.42], ["Si", 6.72, -14.61, -6.72], ["Si", -1.23, -6.61, 1.42], ["Si", 9.29, -12.03, -6.65], ["Si", 1.34, -4.03, 1.36], ["Si", 1.36, -17.42, -9.26], ["Si", 4.05, -19.97, -6.56], ["Si", 6.72, -17.42, -3.87], ["Si", -1.24, -9.43, 3.98], ["Si", 9.31, -14.69, -3.96], ["Si", 1.35, -6.69, 4.05], ["Si", 1.23, -19.97, -6.56], ["Si", -6.74, -11.98, 1.27], ["Si", 3.9, -17.42, -6.7], ["Si", 6.64, -20.02, -3.94], ["Si", 3.97, -9.32, -9.33], ["Si", 9.33, -17.35, -3.95], ["Si", 11.95, -14.69, -1.24], ["Si", 11.9, -14.77, -3.87], ["Si", 3.97, -20.02, -3.93], ["Si", -1.44, -14.6, -12.06], ["Si", 1.29, -11.98, -9.32], ["Co", 2.62, -13.32, -10.66], ["Co", 5.31, -10.66, -10.68], ["Co", -0.03, -18.71, -7.98], ["Co", 2.63, -16.02, -7.98], ["Co", 5.31, -13.33, -8.0], ["Co", 7.96, -10.69, -7.98], ["Co", 2.63, -18.69, -5.29], ["Co", 7.99, -13.35, -5.3], ["Co", 5.32, -18.7, -2.59], ["Co", 8.0, -16.03, -2.6], ["Co", 10.63, -13.37, -2.59], ["Co", -2.71, -13.32, -10.68], ["Co", -2.7, -16.02, -7.99], ["Co", -0.03, -13.33, -7.98], ["Co", 2.65, -10.67, -8.0], ["Co", 5.31, -8.01, -7.99], ["Co", -0.02, -16.02, -5.32], ["Co", 2.65, -13.34, -5.32], ["Co", 5.31, -10.68, -5.31], ["Co", -0.02, -18.7, -2.64], ["Co", 2.65, -16.02, -2.62], ["Co", 5.32, -13.35, -2.62], ["Co", 7.98, -10.69, -2.63], ["Co", 5.33, -16.03, 0.05], ["Co", 7.99, -13.37, 0.05], ["Co", -5.35, -13.35, -8.03], ["Co", -2.68, -10.67, -8.02], ["Co", -2.68, -13.35, -5.35], ["Co", -0.01, -10.67, -5.35], ["Co", 2.66, -8.01, -5.35], ["Co", -2.67, -16.03, -2.68], ["Co", 0.0, -13.35, -2.68], ["Co", 2.67, -10.69, -2.66], ["Co", 5.32, -8.01, -2.66], ["Co", 0.01, -16.04, 0.0], ["Co", 2.67, -13.36, 0.02], ["Co", 5.33, -10.69, 0.01], ["Co", 5.35, -13.37, 2.69], ["Co", 8.0, -10.71, 2.69], ["Co", -5.33, -10.69, -5.38], ["Co", -2.67, -8.01, -5.38], ["Co", -5.33, -13.36, -2.7], ["Co", -2.66, -10.68, -2.7], ["Co", 0.04, -8.02, -2.71], ["Co", 2.66, -5.34, -2.69], ["Co", -2.64, -13.35, -0.05], ["Co", 0.02, -10.7, -0.01], ["Co", 2.67, -8.02, -0.01], ["Co", 0.0, -13.36, 2.68], ["Co", 2.67, -10.68, 2.68], ["Co", 5.31, -8.04, 2.65], ["Co", 5.34, -10.69, 5.38], ["Co", -8.0, -10.71, -2.69], ["Co", -5.35, -8.02, -2.7], ["Co", -5.33, -10.7, -0.01], ["Co", 0.03, -5.33, 0.01], ["Co", -2.65, -10.71, 2.7], ["Co", 0.04, -8.02, 2.7], ["Co", 2.66, -5.36, 2.69], ["Co", -2.65, -13.34, 5.42], ["Co", 0.02, -10.69, 5.4], ["Co", 2.68, -8.03, 5.39], ["Co", 7.94, -8.01, -10.65], ["Pd", -0.04, -16.02, -10.67], ["Pd", 5.32, -16.02, -5.3], ["Pd", -2.66, -16.04, 2.68], ["Pd", -2.66, -5.33, -2.7], ["Pd", -2.65, -8.03, 0.01], ["Pd", -5.32, -13.37, 2.7]]}, "notes_on_the_results": {"doubts": ["In r²SCAN, PBEsol and LDA a higher range of η moves the value by over 20%."]}, "run_times": ["relaxations with the learned potential PET-MAD, and not DFT, 4 runs (207 atoms): 36 to 52 s each on 4 vCPUs (AMD EPYC).", "PBEsol test for moments, in VASP, 4 runs (207 atoms): 2,095 to 4,527 s each on 32 vCPUs (AMD EPYC).", "PBEsol relaxation, in VASP, 4 runs (207 atoms): 724 to 1,755 s each on 32 vCPUs (AMD EPYC).", "r²SCAN single point with optical matrix elements, in VASP, 6 runs (207 atoms): 1,661 to 2,451 s each on 32 vCPUs (AMD EPYC, Intel Xeon).", "PBEsol single point with optical matrix elements, in VASP, 6 runs (207 atoms): 1,045 to 1,848 s each on 32 vCPUs (AMD EPYC, Intel Xeon).", "LDA single point with optical matrix elements, in VASP, 6 runs (207 atoms): 1,240 to 1,975 s each on 32 vCPUs (AMD EPYC, Intel Xeon)."]}